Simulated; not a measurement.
{"formula": "Y3HfGa12", "space_group": "P4/mmm", "property": "plasma frequency and Fermi velocity", "method": {"name": "r²SCAN", "program": "The DFT code and BoltzTraP2 26.3.1", "known_error": "In our tests on 28 metals, its plasma frequencies missed the measured ones by 13% in the median and were mostly too high, most of all in the magnets Fe and FeSn, at 1.7 and 2.6 times the measured."}, "notes": ["BoltzTraP2 interpolated the bands from 3036 irreducible k-points. The sums over the Fermi surface are at 300 K, without spin–orbit coupling. The plasma frequency is Drude's, unscreened. All electrons are taken to have one mean free path λ, which isn't calculated. Correlations that make electrons heavier are left out."], "structure": {"cell": {"a": 4.2, "c": 16.803}, "sites": [["Y", "1a", 0, 0, 0], ["Y", "2g", 0, 0, 0.2565], ["Hf", "1b", 0, 0, 0.5], ["Ga", "1c", 0.5, 0.5, 0], ["Ga", "1d", 0.5, 0.5, 0.5], ["Ga", "2h", 0.5, 0.5, 0.2512], ["Ga", "4i", 0, 0.5, 0.1277], ["Ga", "4i", 0, 0.5, 0.3823]], "relaxed_in": "r²SCAN", "starting_structure": "a calculated one from the Alexandria database"}, "values": {"plasma_frequency_eV": 5.59, "rms_fermi_velocity_1e5_m_per_s": 8.22, "resistivity_times_mean_free_path_1e-16_ohm_m2": 14.3, "lowest_plasma_frequency_eV": 5.18, "highest_plasma_frequency_eV": 5.78, "resistivity_times_mean_free_path_along_best_axis_1e-16_ohm_m2": 13.3, "resistivity_times_mean_free_path_along_worst_axis_1e-16_ohm_m2": 16.7}, "ground_state": {"method": "r²SCAN", "program": "dft", "energy_above_hull_meV_per_atom": 48, "magnetic_order": "none"}, "notes_on_the_results": {"notes": ["The plasma frequency is 5.78 eV in the ab plane and 5.18 along c, with a root mean square of 5.59. On their own k-mesh, these sums have 0.33 states per eV and atom at the Fermi level.", "The resistivity times λ is 13.3 × 10⁻¹⁶ Ω m² in the ab plane and 16.7 along c, with a harmonic mean of 14.3."]}, "run_times": {"this_property": ["r²SCAN single point with band energies, 12 runs (16 atoms, 196 k-points): from 12 s (bands at 40 k-points) to 3.1 min (bands at 1,200 k-points) on 16 vCPUs, summing to 11 min.", "BoltzTraP2, band interpolation and Boltzmann transport, 6 runs (16 atoms, 8 bands): from 7 s (40 irreducible k-points) to 88 s (3,036 irreducible k-points) on 4 vCPUs (AMD EPYC), summing to 2.4 min.", "Together these used 3.0 vCPU-hours."]}}